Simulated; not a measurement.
{"formula": "WTeSe", "space_group": "P-6m2", "property": "Raman spectrum", "method": {"name": "harmonic modes at Γ, from force constants by displacements in r²SCAN+rVV10, and Born charges and Raman tensors by perturbation theory in r²SCAN, with Placzek's formula for a powder's areas at 532 nm and 300 K, off resonance", "program": "The DFT code, with our own scripts for the modes, their symmetries and their areas", "known_error": "In our tests on 40 insulators, half of 110 measured Raman lines were met within 1.4%, and nine in ten within 7%."}, "notes": ["Strongest means of largest area. Widths aren't calculated, and a narrow line may stand taller.", "Only a few kinds of bond are examined in naming a mode's motion, so it may also stretch others.", "Polar modes are given at their transverse frequencies, with only the Raman area that is scattered within about 15 cm⁻¹ of those. Their longitudinal and oblique waves scatter at other frequencies, and are left out of the lines, the total and the shares.", "Stability away from Γ wasn't calculated.", "The values leave out spin–orbit coupling.", "The remaining notes are on the crystal's structure and ground state.", "The ground state's two gaps alone don't show whether spin–orbit coupling has inverted the bands.", "Without spin–orbit coupling, a narrow gap in r²SCAN+rVV10 of a compound of Sb, Te, Hg or Tl can be too wide as well as too narrow.", "With spin–orbit coupling a gap in r²SCAN+rVV10 is usually too narrow, unless the bands are inverted, so it needn't be nearer the real one than the gap without."], "caution": "Some of these results are doubtful; see the notes after them.", "structure": {"cell": {"a": 3.412, "c": 13.705}, "sites": [["W", "1a", 0, 0, 0], ["W", "1d", "1/3", "2/3", 0.5], ["Te", "2g", 0, 0, 0.365], ["Se", "2h", "1/3", "2/3", 0.1188]], "relaxed_in": "r²SCAN+rVV10", "starting_structure": "a calculated one from the Alexandria database"}, "values": {"lines_allowed_by_symmetry": 7, "strongest_line_cm-1": null, "strongest_line_percent_of_area": null, "strongest_line_efficiency_1e-9_per_cm_per_sr": null, "total_efficiency_1e-9_per_cm_per_sr": null, "lines": [{"frequency_cm-1": 22, "symmetry": "E′", "area_percent_of_strongest": null, "kinetic_energy_and_motion": "W 49%, Se 26%, Te 25%"}, {"frequency_cm-1": 125, "symmetry": "E″", "area_percent_of_strongest": null, "kinetic_energy_and_motion": "Te 100%"}, {"frequency_cm-1": 169, "symmetry": "E″", "area_percent_of_strongest": null, "kinetic_energy_and_motion": "Se 100%; stretches W–Se"}, {"frequency_cm-1": 183, "symmetry": "A1′", "area_percent_of_strongest": null, "kinetic_energy_and_motion": "Te 100%; stretches W–Te"}, {"frequency_cm-1": 202, "symmetry": "E′", "area_percent_of_strongest": null, "kinetic_energy_and_motion": "W 58%, Te 42%; stretches W–Te"}, {"frequency_cm-1": 237, "symmetry": "E′", "area_percent_of_strongest": null, "kinetic_energy_and_motion": "Se 54%, W 46%; stretches W–Se"}, {"frequency_cm-1": 249, "symmetry": "A1′", "area_percent_of_strongest": null, "kinetic_energy_and_motion": "Se 100%; stretches W–Se"}], "optical_modes_by_where_symmetry_allows_them": {"Raman": "2A1′ + 2E″", "infrared": "3A2″", "Raman and infrared": "3E′"}, "mean_electronic_permittivity": 13.53}, "ground_state": {"method": "r²SCAN+rVV10", "program": "dft", "energy_above_hull_meV_per_atom": 49, "magnetic_order": "none"}, "notes_on_the_results": {"notes": ["In r²SCAN+rVV10 the least direct gap is only 0.63 eV, under our limit of 0.7 eV, below which a response of third order depends strongly on the gap, and may not be converged. So the lines' areas are unsettled, and nothing that rests on them counts as a value.", "Its lines under 50 cm⁻¹ aren't counted among the strongest, in the shares or in the efficiencies. They lie close to the laser's own line, and their areas go nearly as the inverse square of an unsure frequency. As calculated, and in percent of the strongest line above 50 cm⁻¹, the area is 6 at 22 cm⁻¹.", "By the unsettled areas, the line of largest area above 50 cm⁻¹, at 183 cm⁻¹ and of symmetry A1′, has an efficiency of 7737 × 10⁻⁹ per cm and steradian, and 72% of the area of all the transverse lines above 50 cm⁻¹. Together, they have 10693 × 10⁻⁹ per cm and steradian.", "In the vibration at 183 cm⁻¹, with the largest move of an atom taken as 0.1 Å, the first-order changes of length include +0.07 Å for W–Te (2.70 Å long).", "For the three strongest lines above 50 cm⁻¹ by the unsettled areas, the sites with at least 15% of the kinetic energy are: Te (100%) in the A1′ line at 183 cm⁻¹; Se (100%) in the A1′ line at 249 cm⁻¹; Se (54%) and W1 (46%) in the E′ line at 237 cm⁻¹. An element's sites are numbered in the structure's order.", "With a least direct gap of only 0.63 eV in r²SCAN+rVV10, the Raman strengths are rough, and in our test a gap of 1.2 eV gave ZnO the wrong strongest line. They grow fast as a gap narrows, so any error in the gap shows in them, and a laser of 2.33 eV that is near the real gap, or above it, gives other strengths, by resonance.", "The remaining notes are on the crystal's structure and ground state.", "Another structure of this formula, one from Alexandria in space group C2/m, lies 34 meV per atom below the crystal."]}, "run_times": {"this_property": ["r²SCAN+rVV10 finite-difference Γ-point phonons with their ground state (6 atoms, 363 k-points): 2.2 min on 16 vCPUs (Intel Xeon).", "r²SCAN DFPT permittivity and Born charges with their ground state (6 atoms, 363 k-points, 900-point k-mesh for the density and further k-points of its own for the field's response): 54 s on 16 vCPUs (Intel Xeon).", "r²SCAN DFPT Raman tensors and χ⁽²⁾ with their ground state (6 atoms, 98 k-points, 1,024-point k-mesh for the density and further k-points of its own for the field's response): 6.1 min on 16 vCPUs (Intel Xeon).", "Together these used 2.5 vCPU-hours."]}}